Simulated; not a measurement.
{"formula": "Gd3ZnAlS7", "space_group": "P6_3", "property": "lattice thermal conductivity", "of": {"temperature_K": 600}, "method": {"name": "the phonons' Boltzmann equation with three-phonon, four-phonon and isotope scattering but none by spins, and wave-like tunnelling between branches, on forces from r²SCAN", "program": "The DFT code, phono3py 4.13 and FourPhonon 1.3, with our own scripts for the force constants", "known_error": "In our test of r²SCAN near 300 K on 7 crystals with such strongly damped phonons, it was typically a factor of 1.4 from the measured value, and mostly too low. None of those was a metal or a magnet, or held hydrogen."}, "notes": ["The crystal is taken as perfectly ordered, and any mixing of its elements on one kind of site, as in a solid solution, would usually lower the conductivity, and greatly if their masses differ widely.", "The conductivity is a mean over directions, for the perfect lattice as it is at 0 K, whether or not that survives to this temperature.", "The force constants were fitted to the forces in 58 randomly displaced supercells, with Born charges found by perturbation theory with PBEsol, on the crystal as relaxed in that.", "The strongest bonds set the cubic forces' share, which says little of a loosely held atom.", "The carriers' medians are weighted by the heat that each mode carries, and that of the free path needn't be the product of the other two. These medians follow whichever modes still carry the heat, so more scattering can raise them.", "Branches are counted from the lowest at each wavevector.", "The phonons' mesh has 225 wavevectors, and a listed mode's share of the heat is that of all its equivalent wavevectors together. The modes nearest Γ also stand for the longer waves that the mesh misses, so their shares, and those of the lowest frequencies, depend on the mesh.", "Tunnelling between branches is in the conductivity, and is left out of the shares of the heat and of the medians.", "The heat capacity and the diffusivity too are the vibrations' alone.", "Wavevectors q are in the reciprocal axes of the conventional cell.", "The remaining notes are on the crystal's structure and ground state.", "The gap in r²SCAN is typically 20 to 30% too narrow, by our tests.", "r²SCAN can choose the wrong magnetic order, or give one to a crystal that really has none."], "caution": "Some of these results are doubtful; see the notes after them.", "values": {"conductivity_W_per_m_K": 0.84, "conductivity_by_axis_W_per_m_K": {"a": 0.71, "b": 0.71, "c": 1.1}, "isotopically_pure_conductivity_W_per_m_K": 0.85, "conductivity_in_100_nm_grains_W_per_m_K": 0.75, "conductivity_by_axis_within_one_100_nm_grain_W_per_m_K": {"a": 0.64, "b": 0.64, "c": 0.98}, "frequency_below_which_heat_is_carried_in_100_nm_grains_cm-1": {"50%": 42, "90%": 106}, "percent_of_heat_by_the_lowest_three_branches_in_100_nm_grains": 66, "lattice_thermal_diffusivity_mm2_per_s": 0.45, "isochoric_heat_capacity_MJ_per_m3_K": 1.88, "heat_carriers": {"median_free_path_nm": 12, "median_speed_km_per_s": 2.0, "median_lifetime_ps": 5.1, "percent_of_heat_capacity_that_carries_half_the_heat": 0.56}, "frequency_below_which_heat_is_carried_cm-1": {"50%": 36, "90%": 92}, "percent_of_heat_by_frequency_cm-1": {"0 to 20": 10, "20 to 40": 44, "40 to 60": 22, "60 to 80": 11, "80 to 100": 3, "100 to 120": 2, "120 to 140": 1, "140 to 160": 0, "160 to 180": 1, "over 180": 5}, "percent_of_heat_by_branch": {"1": 25, "2": 27, "3": 19, "4": 3, "5": 3, "6": 2, "7 to 72": 22}, "modes_that_carry_the_most_heat": [{"branch": 2, "at": "q = (1/5, 0, 1/9)", "equivalent_wavevectors": 12, "frequency_cm-1": 26, "speed_km_per_s": 2.4, "lifetime_ps": 9.2, "percent_of_heat": 6.5}, {"branch": 3, "at": "q = (1/5, 0, 1/9)", "equivalent_wavevectors": 12, "frequency_cm-1": 42, "speed_km_per_s": 3.3, "lifetime_ps": 5.1, "percent_of_heat": 6.4}, {"branch": 2, "at": "q = (1/5, 0, 0)", "equivalent_wavevectors": 6, "frequency_cm-1": 21, "speed_km_per_s": 2.5, "lifetime_ps": 12, "percent_of_heat": 5.9}, {"branch": 3, "at": "q = (0, 0, 1/9)", "equivalent_wavevectors": 2, "frequency_cm-1": 24, "speed_km_per_s": 4.0, "lifetime_ps": 18, "percent_of_heat": 5.2}, {"branch": 1, "at": "q = (1/5, 0, 0)", "equivalent_wavevectors": 6, "frequency_cm-1": 20, "speed_km_per_s": 2.4, "lifetime_ps": 12, "percent_of_heat": 5.1}, {"branch": 1, "at": "q = (1/5, 0, 1/9)", "equivalent_wavevectors": 12, "frequency_cm-1": 22, "speed_km_per_s": 2.0, "lifetime_ps": 10, "percent_of_heat": 5.1}, {"branch": 3, "at": "q = (1/5, 0, 0)", "equivalent_wavevectors": 6, "frequency_cm-1": 34, "speed_km_per_s": 3.3, "lifetime_ps": 6.3, "percent_of_heat": 4.9}, {"branch": 1, "at": "q = (1/5, 0, 2/9)", "equivalent_wavevectors": 12, "frequency_cm-1": 32, "speed_km_per_s": 2.2, "lifetime_ps": 6.6, "percent_of_heat": 2.9}], "heat_capacity_weighted_anharmonic_linewidth_percent_of_frequency": 4.5, "cubic_forces_at_classical_thermal_displacements_percent_of_harmonic": 25, "four_phonon_percent_of_heat_carrying_phonons_scattering": 14, "tunnelling_percent_of_conductivity": 32}, "structure": {"cell": {"a": 9.785, "c": 6.21}, "sites": [["Gd", "6c", 0.1524, 0.3792, 0], ["Zn", "2a", 0, 0, 0.1602], ["Al", "2b", "1/3", "2/3", 0.4224], ["S", "2b", "1/3", "2/3", 0.7843], ["S", "6c", 0.0948, 0.572, 0.2686], ["S", "6c", 0.1099, 0.2561, 0.5795]], "relaxed_in": "r²SCAN", "starting_structure": "a calculated one from the Materials Project"}, "ground_state": {"method": "r²SCAN", "program": "dft", "energy_above_hull_meV_per_atom": 41, "magnetic_order": "antiferromagnetic", "kind_of_order_is_decided_in_this_method": false}, "notes_on_the_results": {"notes": ["The forces are those of the antiferromagnetic state that was calculated, at 0 K. Its spins then have less symmetry than the crystal, so the fit averages the force constants over their domains, and misses the harmonic forces by 0.5%. Heat that the spins carry is left out, and so is their scattering of phonons. That scattering would lower the lattice's part, above all where the spins are disordered. In our test at 300 K, MnF₂, MnO and MnTe, and NiO and Fe₂O₃ with a U, came out at 0.7 to 1.4 times their measured conductivities, but Cr₂O₃ at 3.4 times.", "The conductivity would be 12% higher without four-phonon scattering, and unchanged in the relaxation-time approximation.", "Our own correction for the longest sound waves, which phono3py's mesh samples poorly, gives 12% of the conductivity.", "The grains' walls are taken to scatter every phonon. The conductivity in grains includes 0.27 W/(m K) of tunnelling, which was calculated again with the walls' scattering added to the modes' widths. The values by axis within one grain include tunnelling.", "Tunnelling isn't calculated again for the mean values without four-phonon scattering and with one isotope of each element, but is held at 0.27 W/(m K).", "By the fitted force constants, the lowest optical mode at Γ is 43 cm⁻¹, with 70% of its kinetic energy on Zn and 24% on Gd; and the lowest mode of the waves that double the cell, at M, is 38 cm⁻¹, with 76% of its kinetic energy on Zn and 16% on Gd. Under 40 cm⁻¹ the fit can be off by tens of cm⁻¹, and can hide a weak instability. A mode can be low because its atoms are heavy, so these shares needn't show which atom is held most loosely.", "At 600 K its phonons are strongly damped. Heat then also shifts their frequencies, which is left out, and can change the value by a third or more.", "A separate calculation of its harmonic spectrum, by frozen waves, found no imaginary mode at its own wavevectors.", "The remaining notes are on the crystal's structure and ground state.", "The crystal's relaxation moved far from the starting structure.", "The magnetic order is undecided, since the lowest states are too close to rank with confidence."]}, "run_times": {"this_property": ["Drawing of randomly displaced supercells: 1 s on 4 vCPUs (AMD EPYC).", "r²SCAN single point, 62 runs (spin-polarised): from 27 s (72 atoms, 3 k-points) to 3.8 min (120 atoms, 12 k-points) on 16 vCPUs (AMD EPYC), summing to 60 min.", "PBEsol single point, 2 runs (24 atoms, spin-polarised): 25 s (36 k-points) and 43 s (80 k-points) on 16 vCPUs (AMD EPYC).", "PBEsol relaxation (24 atoms, 36 k-points, spin-polarised, 9 steps): 57 s on 16 vCPUs (AMD EPYC).", "PBEsol single point with band energies, 3 runs (24 atoms, 80 k-points, spin-polarised): from 29 s (bands at 8 k-points) to 94 s (bands at 106 k-points) on 16 vCPUs (AMD EPYC), summing to 3.0 min.", "PBEsol DFPT permittivity and Born charges with their ground state (24 atoms, 36 k-points, further k-points of its own for the field's response, spin-polarised): 4.8 min on 16 vCPUs (AMD EPYC).", "phono3py and FourPhonon, phonon Boltzmann transport with three-phonon scattering and randomly sampled four-phonon processes, after a fit of force constants to given forces (24 atoms, 225 three-phonon q-points): 7.3 min on 16 vCPUs (Intel Xeon).", "Together these used 21 vCPU-hours."]}}